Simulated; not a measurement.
{"material": "amorphous Sn₆₉Al₃₁ oxide", "family": "amorphous oxide semiconductors", "design": {"base": "Sn", "second": "Al", "second_percent": 31, "third": null, "third_percent": 0, "fourth": null, "fourth_percent": 0}, "nominal_atomic_percent": {"Al": 10.9, "O": 64.85, "Sn": 24.25}, "method": "The learned potential PET-MAD-S 1.6 cooled 6 melts of about 99 atoms (starting temperature 3400 to 3800 K) at 75 to 84 K/ps, with its pressure corrected to DFT's, to 45% of their starting temperature, and then to 300 K in a few ps. r²SCAN+rVV10 then relaxed each glass's atoms and volume at 0 K. Springs kept the hot anions from pairing. So fast a quench leaves more disorder than a real glass has, and the composition may really crystallise or unmix. VASP then calculated the cells in r²SCAN+rVV10 at one k-point, without spin. A cell counts as relaxed if no force is over 0.15 eV/Å. A learned potential proposes how the ions follow a strain or a field, and directions in which it slides are pinned. That can leave one cell's modulus a fifth too high. The moduli are Voigt's averages, an upper bound. Neighbours are counted within 1.32 times the cation's usual distance to its three nearest anions, and their means are over the cations. The mean bond length averages each kind of bond's median. The formation energy is from the elements' crystals and molecules, whose runs had their own cutoff and k-meshes, with no correction. The electrons' responses are plain r²SCAN's. The spectrum is of independent electrons on a finer mesh, with the empty bands raised by HSE06's shift. Tauc's line is fitted where α is 30,000 to 200,000 per cm, and no gap is given where it ends well below the cells' lowest transitions. The index is at 633 nm, from ε∞ in a finite field, with that spectrum's dispersion.", "check_against_measurements": {"summary": "Against measurements on dense films and bulk glasses of oxides and oxynitrides, this method's mean error, and its root-mean-square error in a change, were: density 1% low and 5% (45 cases); Young's modulus 18% low and 21% (29 cases); index 1% high and 3% (34 cases); dielectric constant κ 3% low and 37% (76 cases); Tauc gap 13% low and 23% (31 cases, and 1 with no value). Over amorphous materials of all sorts, they were 1% high and 2% for 50 bond lengths, and 1% high and 13% for 53 coordination numbers. No formation energy or thermal conductivity was compared.", "properties": {"density": {"bar": "met", "least_change_taken_as_resolved": "12%"}, "Young's modulus": {"bar": "missed, with an error in a change of 21% (23% among films), against a bar of 11% and 64% for predicting no change", "least_change_taken_as_resolved": "26%"}, "refractive index": {"bar": "missed, with an error in a change of 4.1% among films, against a bar of 3.5% and 19% for predicting no change", "least_change_taken_as_resolved": "7%"}, "dielectric constant κ": {"bar": "missed, with an error in a change of 37% (45% among films), against a bar of 15% and 90% for predicting no change", "least_change_taken_as_resolved": "57%"}, "mean bond length": {"bar": "missed, with an error in a change of 2.7% among films, against a bar of 2% and 22% for predicting no change", "least_change_taken_as_resolved": "4%"}, "mean coordination number": {"bar": "missed, with an error in a change of 13% (15% among films), against a bar of 10% and 69% for predicting no change", "least_change_taken_as_resolved": "17%"}}}, "density_g_per_cm3": {"mean": 5.857, "standard_error": 0.044, "cells": 6}, "youngs_modulus_gpa": {"mean": 148.898, "standard_error": 5.454, "cells": 6}, "refractive_index": {"mean": 1.979, "standard_error": 0.009, "cells": 4}, "static_dielectric_constant": {"mean": 13.712, "standard_error": 0.893, "cells": 4}, "tauc_gap_ev": {"mean": 2.723, "standard_error": 0.074, "cells": 4}, "mean_coordination": {"mean": 5.582, "standard_error": 0.053, "cells": 6}, "mean_bond_length_angstrom": {"mean": 2.005, "standard_error": 0.005, "cells": 6}, "formation_energy_ev_per_atom": {"mean": -2.13, "standard_error": 0.014, "cells": 6}, "reuss_lower_bound_on_youngs_modulus_gpa": 139.64, "neighbours": {"Al": {"O": {"number": 4.938, "median_distance_angstrom": 1.84}}, "O": {"Al": {"number": 0.823, "median_distance_angstrom": 1.84}, "Sn": {"number": 2.201, "median_distance_angstrom": 2.067}}, "Sn": {"O": {"number": 5.868, "median_distance_angstrom": 2.067}}}, "spectrum": {"note": "Near and below the gap it includes the defect states that so fast a quench leaves.", "photon_energy_ev": [1.7, 2.2, 2.7, 3.2, 3.7, 4.2, 4.7, 5.2, 5.7], "epsilon_2": [0.0, 0.001, 0.026, 0.151, 0.365, 0.661, 0.928, 1.174, 1.405]}, "notes_on_the_results": {"remarks": ["HSE06's highest filled and lowest empty levels at Γ, which may be a defect's, lie 2.57, 2.28, 2.32, 2.57 eV apart in the cells. It puts the six levels on each side of the gap 1.16 eV further apart, on average, than r²SCAN does.", "Tauc's line is fitted to the cells' mean r²SCAN spectrum of independent electrons, raised by that much, where α is 30,000 to 200,000 cm⁻¹. α first reaches 10,000 cm⁻¹ at 3.20 eV and 100,000 cm⁻¹ at 4.70 eV.", "The cells' own indices are 1.962, 2.003, 1.978, 1.975, and those cells' mean density is 5.851 g/cm³."]}, "run_times": ["melt and quench on the learned potential PET-MAD-S 1.6 (with VASP's single points, to correct its pressure), 6 runs (97 to 102 atoms): 2,251 to 4,999 s each on 16 vCPUs (AMD EPYC).", "r²SCAN+rVV10 relaxation in VASP, 6 runs (97 to 102 atoms): 300 to 954 s each on 16 vCPUs (AMD EPYC, Intel Xeon).", "r²SCAN response to a field in VASP, 4 runs (97 to 102 atoms): 1,038 to 2,095 s each on 16 vCPUs (AMD EPYC, Intel Xeon).", "r²SCAN+rVV10 force constants in VASP, 4 runs (97 to 102 atoms): 511 to 696 s each on 16 vCPUs (AMD EPYC, Intel Xeon).", "r²SCAN+rVV10 elastic constants in VASP, 6 runs (97 to 102 atoms): 827 to 1,755 s each on 16 vCPUs (AMD EPYC, Intel Xeon).", "HSE06 levels in VASP, 4 runs (97 to 102 atoms): 192 to 371 s each on 16 vCPUs (AMD EPYC, Intel Xeon).", "r²SCAN optical spectrum in VASP, 4 runs (97 to 102 atoms): 1,087 to 1,959 s each on 16 vCPUs (AMD EPYC)."]}